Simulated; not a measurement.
{"formula": "Cs2PdH6", "space_group": "Fm-3m", "property": "orbital make-up of the electronic states", "method": {"name": "r²SCAN, with Löwdin's projections of the states", "program": "our DFT code", "known_error": "In our tests on 61 crystals, our DFT code and VASP agreed within 0.05 eV on a centre and 1 point on a share nine times in ten, but another choice of orbitals often changes a share by 10 to 60% of itself, and typically moves a centre by 0.1 eV, or by 0.3 for an early metal's d and 0.7 for a metal's p."}, "notes": ["Our DFT code projects the states on free atoms' orbitals, made orthogonal by Löwdin's method, and our own script averages over energy, so counts and shares are approximate.", "A shell's centre is the mean energy of the middle 80% of its filled states, over all its element's atoms, and its marks are the means around their 10% and 90% points. Its count includes its share of the bonds, so a formally empty shell has one too.", "Energies are from the valence-band top, and states are counted down to −12 eV, or −17 for Cs 5p. A shell may have gaps between its marks, so its centre is a mean and needn't be a level. Weight in a distant band can pull a mark far out, and the centre too.", "The shares of the highest filled and the lowest empty state are means over any states that are degenerate with them. Those within 0.3 eV can differ, since a flatter band nearby can outweigh that state.", "The rest of the states lies in shells that aren't named, such as most elements' outer s, or in no orbital, as between the atoms. Most metals' empty p shells aren't projected on, so their neighbours' counts and shares take in part of that weight.", "The empty d shell of Cs isn't projected on, so the other atoms' shares take in part of that weight.", "These states are calculated without spin–orbit coupling, which would split Cs 5p.", "The remaining notes are on the crystal's structure and ground state.", "The gap in r²SCAN is typically 20 to 30% too narrow, by our tests."], "structure": {"cell": {"a": 8.999}, "sites": [["Cs", "8c", 0.25, 0.25, 0.25], ["Pd", "4a", 0, 0, 0], ["H", "24e", 0.1811, 0, 0]], "relaxed_in": "r²SCAN", "starting_structure": "a calculated one, made by putting other elements into a structure from the Materials Project or the Crystallography Open Database and relaxing it with the learned potential PET-OMat"}, "values": {"filled_shells": {"Cs 5p": {"electrons_per_atom": 6.0, "centre_eV": -6.81, "lower_mark_eV": -7.1, "upper_mark_eV": -6.4}, "Pd 4d": {"electrons_per_atom": 9.0, "centre_eV": -2.05, "lower_mark_eV": -4.0, "upper_mark_eV": -1.2}, "H 1s": {"electrons_per_atom": 1.3, "centre_eV": -1.17, "lower_mark_eV": -4.1, "upper_mark_eV": -0.1}}, "shares_within_0.3_eV_of_the_valence_band_top_percent": {"H 1s": 92, "the rest": 8}, "shares_within_0.3_eV_of_the_conduction_band_bottom_percent": {"H 1s": 48, "Pd 4d": 13, "the rest": 39}, "shares_of_the_highest_filled_state_percent": {"H 1s": 94, "the rest": 6}, "shares_of_the_lowest_empty_state_percent": {"H 1s": 50, "Pd 4d": 13, "the rest": 37}}, "ground_state": {"method": "r²SCAN", "program": "our DFT code", "energy_above_hull_meV_per_atom": 0, "magnetic_order": "none"}, "notes_on_the_results": {"notes": ["The highest energy at which Cs 5p holds most of the states is −6.49 eV, and the next band begins 2.45 eV above that."]}, "run_times": {"this_property": ["Our DFT code, r²SCAN single point with density of states (9 atoms, 5×5×5 k-mesh, 11×11×11 k-mesh for the density of states): 6 s on 16 vCPUs (Intel Xeon)."]}}